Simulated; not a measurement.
{"formula": "Y6Co2Zn", "space_group": "Immm", "property": "surface energy and work function", "of": {"face": "(1 0 1)", "termination": "half a plane of Zn, with YCo at 0.77 Å beneath it as cut"}, "method": {"name": "r²SCAN on a slab", "program": "dft", "known_error": "In our r²SCAN tests on four faces of Fe and Ni, work functions were 0.25 to 1.0 eV too low, and Fe's mean surface energy matched measurement; other magnets' are untested."}, "notes": ["The slab was started in the crystal's magnetic order, and no other was tried at the face.", "The surface stress is rough: in our test on one face of a metal, it went from 0.8 to 1.9 N/m with the mesh and the thickness.", "The moments are sizes, for each element's outermost atoms, however deep those lie. Each is within a sphere whose radius is about 0.4 of its atom's shortest bond, so a change in that bond at the face changes the value by that alone.", "The cut leaves half of one plane on each side, and a face that ends in a whole plane can have very different values.", "The cut breaks 18.3 Y–Y (3.52 to 3.63 Å), 9.1 Y–Zn (3.32 to 3.66 Å), 6.1 Y–Co (2.88 Å) and 1.5 Co–Co (2.16 Å) bonds per nm², for the two new faces together.", "The slab is bare and stoichiometric. A learned potential (PET-OMat) chose its cut and starting positions, from which r²SCAN relaxed it. A reconstruction may have been missed, and no other thickness was tried.", "The remaining notes are on the crystal's structure and ground state.", "r²SCAN puts the magnetic metals Cr, Fe and Co too low in energy beside many of their compounds, so one that has been made can seem unstable, most of all where that element is among its competing phases.", "r²SCAN can give a metal moments that are too large, or that the real one lacks, and can choose the wrong order."], "caution": "The crystal's structure or ground state is in some doubt; see the notes after the results.", "structure": {"cell": {"a": 9.391, "b": 9.601, "c": 9.925}, "sites": [["Y", "8l", 0, 0.2986, 0.2279], ["Y", "8m", 0.2019, 0, 0.1802], ["Y", "8n", 0.285, 0.3177, 0], ["Co", "4g", 0, 0.1184, 0], ["Co", "4i", 0, 0, 0.3911], ["Zn", "2b", 0, 0.5, 0.5], ["Zn", "2d", 0.5, 0, 0.5]], "relaxed_in": "r²SCAN", "starting_structure": "a calculated one from the Open Quantum Materials Database", "slab": {"atoms": 72, "thickness_A": 13.6, "surface_cell": {"a": 9.6, "b": 13.66, "gamma": 90.0}}}, "values": {"surface_energy_J_per_m2": 1.15, "work_function_eV": 3.4, "tensile_surface_stress_averaged_over_directions_N_per_m": 0.7, "outer_atoms_move_out_from_slab_middle_A": {"Zn": -0.56}, "moment_within_spheres_of_topmost_atoms_μB": {"Co": 1.29}, "their_moment_within_spheres_in_the_crystal_μB": {"Co": 1.21}}, "ground_state": {"method": "r²SCAN", "program": "dft", "energy_above_hull_meV_per_atom": 20, "magnetic_order": "antiferromagnetic", "kind_of_order_is_decided_in_this_method": false}, "notes_on_the_results": {"notes": ["Another cut of this face gives 1.16 J/m², as the mean of its two sides.", "The remaining notes are on the crystal's structure and ground state.", "The magnetic order is undecided, since the lowest states are too close to rank with confidence."]}, "run_times": {"this_property": ["The learned potential PET-OMat, first guess at the structure, which DFT may not use (36 atoms): 8 s on 4 vCPUs (Intel Xeon).", "The learned potential PET-OMat, screening and relaxations of candidate slabs, 4 runs: from 79 s (at most 96 atoms, 1 face) to 5.8 min (at most 112 atoms, 3 faces) on 16 vCPUs (AMD EPYC), summing to 12 min.", "r²SCAN relaxation in a fixed cell, 6 runs (72 atoms, spin-polarised, cell with vacuum): from 16 min (12 k-points, 7 steps) to 21 min (12 k-points, 6 steps) on 16 vCPUs (AMD EPYC), summing to 1.8 h.", "r²SCAN single point, 8 runs (spin-polarised): from 2.7 min (36 atoms, 240 k-points) to 17 min (72 atoms, 24 k-points, cell with vacuum) on 16 vCPUs (AMD EPYC), summing to 81 min.", "Together these used 54 vCPU-hours.", "These runs were for 5 cuts of its faces together."]}}